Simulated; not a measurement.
{"formula": "Ca3CuRhO6", "space_group": "C2/c", "property": "dielectric response", "method": {"name": "PBEsol+U (U = 7 eV on Cu and 3.5 eV on Rh) perturbation theory, at 0 K, in its magnetic order", "program": "dft", "known_error": "In our tests of PBEsol on magnetic insulators, nearly all with a U, the electronic permittivity was typically 17% above the measured one (17 crystals, whose mean errors ran from 5 to 40%), and the static one typically 15% off, mostly too high, and at worst by about 43% (19, many measured at room temperature), but no tested crystal had a moment on a 4d or 5d metal."}, "notes": ["Those differ slightly, which adds to the error of any difference between the runs, and can by itself fail a check.", "The indices and the reflectance, at normal incidence, hold well below the gap and above the vibrations, and the polarisability is by Clausius and Mossotti's relation. A single permittivity is a mean over directions, and the single index and the reflectance follow from the mean electronic permittivity. The principal indices are listed lowest first, and the birefringence is their spread.", "Tensors have x along a and y in the plane of a and b, and a Born tensor is that of the atom at its site's listed position, with a row for each direction of the field. An element's sites are numbered in the structure's order.", "The listed frequencies are harmonic, at Γ and transverse, with each degenerate set given once. Stability away from Γ wasn't calculated.", "The remaining notes are on the crystal's structure and ground state.", "r²SCAN binds monovalent Cu in oxides too weakly against divalent Cu and the metal, by about 0.1 eV for each Cu atom in our test against measurement. So it makes Cu₂O unstable against CuO and Cu, though the real one is stable.", "r²SCAN can choose the wrong magnetic order, or give one to a crystal that really has none."], "caution": "Some of these results are doubtful; see the notes after them.", "structure": {"cell": {"a": 8.927, "b": 9.236, "c": 6.451, "beta": 90.76}, "sites": [["Ca", "4e", 0, 0.1015, 0.25], ["Ca", "8f", 0.1891, 0.4242, 0.3769], ["Cu", "4e", 0, 0.688, 0.25], ["Rh", "4c", 0.25, 0.25, 0], ["O", "8f", 0.0538, 0.3461, 0.0433], ["O", "8f", 0.142, 0.0686, 0.9337], ["O", "8f", 0.2153, 0.3171, 0.7051]], "relaxed_in": "r²SCAN", "starting_structure": "a measured one from the Crystallography Open Database"}, "values": {"static_permittivity": 18.1, "electronic_permittivity": 7.55, "ionic_permittivity": 10.6, "refractive_index": 2.75, "principal_refractive_indices": [2.408, 2.832, 2.972], "birefringence": 0.564, "reflectance_below_the_gap": 0.217, "electronic_polarisability_Å3_per_formula_unit": 21.4, "static_permittivity_tensor": [[18.0, 0, 1.0], [0, 20.6, 0], [1.0, 0, 15.7]], "electronic_permittivity_tensor": [[7.84, 0, 1.42], [0, 8.02, 0], [1.42, 0, 6.79]], "born_charges_e": [{"site": "Ca1", "mean": 2.81, "tensor": [[3.23, 0, -0.26], [0, 2.75, 0], [-0.1, 0, 2.45]]}, {"site": "Ca2", "mean": 2.6, "tensor": [[2.17, -0.03, -0.21], [0.23, 2.8, 0.73], [-0.24, 0.04, 2.84]]}, {"site": "Cu", "mean": 1.66, "tensor": [[2.49, 0, 0.8], [0, 0.5, 0], [0.71, 0, 2.0]]}, {"site": "Rh", "mean": 3.51, "tensor": [[4.57, -0.47, 0.61], [-0.42, 4.02, 0.74], [1.0, 0.49, 1.96]]}, {"site": "O1", "mean": -2.28, "tensor": [[-2.99, 0.77, 0.11], [0.71, -1.9, -0.2], [-0.16, -0.19, -1.96]]}, {"site": "O2", "mean": -2.24, "tensor": [[-2.32, -0.53, -0.19], [-0.64, -2.9, -0.29], [-0.29, -0.49, -1.49]]}, {"site": "O3", "mean": -2.08, "tensor": [[-2.01, 0.38, -0.29], [-0.01, -1.64, 0.61], [-0.13, 0.57, -2.59]]}], "infrared_active_frequencies_cm-1": [117, 124, 147, 154, 160, 172, 176, 187, 195, 198, 228, 242, 246, 260, 270, 290, 295, 319, 326, 345, 345, 374, 389, 399, 417, 447, 498, 527, 528, 537, 569, 574, 582], "permittivity_that_each_adds": [0.03, 0.25, 0.41, 0.17, 0.3, 0.14, 0.47, 0.77, 0.12, 1.71, 1.4, 0.25, 0.08, 0.41, 0.2, 0.4, 0.23, 0.11, 0.3, 0.04, 0.06, 0.23, 0.02, 0.13, 0.35, 0.37, 0.02, 0.74, 0.16, 0.17, 0.24, 0.11, 0.16], "other_optical_frequencies_cm-1": [109, 109, 150, 157, 159, 172, 182, 188, 193, 216, 222, 232, 240, 259, 271, 279, 302, 332, 335, 345, 394, 400, 446, 468, 565, 573, 588, 597, 616, 637], "highest_polar_longitudinal_frequency_cm-1": 639}, "ground_state": {"method": "r²SCAN", "program": "dft", "energy_above_hull_meV_per_atom": 20, "magnetic_order": "ferrimagnetic"}, "notes_on_the_results": {"notes": ["In r²SCAN the gap is under 0.3 eV, so the crystal was relaxed again in PBEsol+U, with a U of 7 eV on Cu and 3.5 eV on Rh. These results are for that crystal, and the structure that is given is the one from which it began. The new cell is 1.6% smaller, and its gap on the k-mesh is 0.42 eV.", "The least direct gap is only 0.49 eV in PBEsol+U, whose gaps are usually too narrow, so the electronic permittivity and the figures that follow from it may be too large. In our tests r²SCAN's ε∞ was 7% above measurement in GaAs, but 29% in Cu₂O, whose band edge has d states.", "Of the 10.6 that the ions add to the mean permittivity, 1.71 comes from the vibration at 198 cm⁻¹ (kinetic energy 57% Ca, 20% O and 19% Rh) and 1.40 from that at 228 cm⁻¹ (46% Ca, 32% Rh and 18% O). The lowest vibration that adds 0.1 or more is at 124 cm⁻¹ (39% Rh, 31% O and 28% Ca), and adds 0.25. The polar vibrations' mean frequency, weighted by what each adds and taken over inverse squares, is 225 cm⁻¹.", "The lowest optical vibration's kinetic energy is 49% Cu, 34% O and 17% Ca, and the highest one's 100% O.", "With so narrow a gap the electronic permittivity can be far off.", "The structure's symmetry forbids piezoelectricity.", "A separate calculation in HSE06, on the structure that is given, gave a mean electronic permittivity of 4.77. HSE06 was usually the nearer to measurement in our tests on magnets, so this record's electronic permittivity and indices may be too high by more than its known error says. But with so narrow a gap HSE06's can be far off too.", "The remaining notes are on the crystal's structure and ground state.", "Without a U, the gap in r²SCAN of a compound with moments on an open d shell can be several times too narrow.", "The ground state leaves out spin–orbit coupling, which is strong on Rh, and can change or remove the moments, and with them the order and any gap."]}, "run_times": {"this_property": ["PBEsol+U single point, 8 runs (22 atoms, spin-polarised): from 14 s (24 k-points, light settings) to 29 s (36 k-points) on 4 vCPUs (AMD EPYC), summing to 2.7 min.", "PBEsol+U single point, 2 runs (22 atoms, spin-polarised): 19 s (144 k-points) and 37 s (192 k-points) on 16 vCPUs (AMD EPYC).", "PBEsol+U search for the lowest filling of the orbitals, 2 runs (22 atoms, 12 k-points, spin-polarised, light settings): 12 to 93 s each on 4 vCPUs (AMD EPYC).", "PBEsol+U single point, 2 runs (22 atoms, spin-polarised): 23 s (24 k-points, light settings) and 39 s (36 k-points) on 4 vCPUs (AMD EPYC).", "PBEsol+U relaxation (22 atoms, 96 k-points, spin-polarised, 7 steps): 47 s on 16 vCPUs (AMD EPYC).", "PBEsol+U single point with band energies, 2 runs (22 atoms, 144 k-points, spin-polarised): 21 s (bands at 11 k-points) and 55 s (bands at 140 k-points) on 16 vCPUs (AMD EPYC).", "PBEsol+U DFPT Γ-point phonons, permittivity and Born charges with their ground state (22 atoms, 144 k-points, 8×8×8 k-mesh for the field's response in a reduced basis, spin-polarised): 46 min on 32 vCPUs (AMD EPYC).", "Together these used 26 vCPU-hours."]}}